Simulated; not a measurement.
{"formula": "CsTaBr6", "space_group": "F-43m", "property": "orbital make-up of the electronic states", "method": {"name": "r²SCAN+rVV10, with Löwdin's projections of the states", "program": "our DFT code", "known_error": "In our tests on 61 crystals, our DFT code and VASP agreed within 0.05 eV on a centre and 1 point on a share nine times in ten, but another choice of orbitals often changes a share by 10 to 60% of itself, and typically moves a centre by 0.1 eV, or by 0.3 for an early metal's d and 0.7 for a metal's p."}, "notes": ["Our DFT code projects the states on free atoms' orbitals, made orthogonal by Löwdin's method, and our own script averages over energy, so counts and shares are approximate.", "A shell's centre is the mean energy of the middle 80% of its filled states, over all its element's atoms, and its marks are the means around their 10% and 90% points. Its count includes its share of the bonds, so a formally empty shell has one too.", "Energies are from the valence-band top, and states are counted down to −17 eV. A shell may have gaps between its marks, so its centre is a mean and needn't be a level. Weight in a distant band can pull a mark far out, and the centre too.", "The shares of the highest filled and the lowest empty state are means over any states that are degenerate with them. Those within 0.3 eV can differ, since a flatter band nearby can outweigh that state.", "The rest of the states lies in shells that aren't named, such as most elements' outer s, or in no orbital, as between the atoms. Most metals' empty p shells aren't projected on, so their neighbours' counts and shares take in part of that weight.", "The empty d shell of Cs isn't projected on, so the other atoms' shares take in part of that weight.", "These states are calculated without spin–orbit coupling, which would split Br 4p, Cs 5p and Ta 5d.", "The remaining notes are on the crystal's structure and ground state.", "The gap of a halide in r²SCAN+rVV10 is typically 25 to 35% too narrow, by our tests.", "With spin–orbit coupling a gap in r²SCAN+rVV10 is usually too narrow, so it needn't be nearer the real one than the gap without."], "caution": "The crystal's structure or ground state is in some doubt; see the notes after the results.", "values": {"filled_shells": {"Cs 5p": {"electrons_per_atom": 6.0, "centre_eV": -6.63, "lower_mark_eV": -6.7, "upper_mark_eV": -6.3}, "Ta 5d": {"electrons_per_atom": 3.4, "centre_eV": null, "lower_mark_eV": null, "upper_mark_eV": -2.5}, "Br 4p": {"electrons_per_atom": 5.3, "centre_eV": -1.61, "lower_mark_eV": -3.3, "upper_mark_eV": -0.3}}, "shares_within_0.3_eV_of_the_valence_band_top_percent": {"Br 4p": 100}, "shares_within_0.3_eV_of_the_conduction_band_bottom_percent": {"Ta 5d": 70, "Br 4p": 26, "the rest": 4}, "shares_of_the_highest_filled_state_percent": {"Br 4p": 100}, "shares_of_the_lowest_empty_state_percent": {"Ta 5d": 72, "Br 4p": 22, "the rest": 6}}, "structure": {"cell": {"a": 10.579}, "sites": [["Cs", "4a", 0, 0, 0], ["Ta", "4c", 0.25, 0.25, 0.25], ["Br", "24g", 0.0117, 0.25, 0.25]], "relaxed_in": "r²SCAN+rVV10", "starting_structure": "a calculated one, made by putting other elements into a structure from the Materials Project or the Crystallography Open Database and relaxing it with the learned potential PET-OMat"}, "ground_state": {"method": "r²SCAN+rVV10", "program": "our DFT code", "energy_above_hull_meV_per_atom": 31, "magnetic_order": "none"}, "notes_on_the_results": {"notes": ["Part of Ta 5d lies far down, among the s bands, which pull its lower mark down to −9.8 eV, and can pull its centre too, which comes out at −3.19 eV, so neither is given as a value.", "The highest energy at which Cs 5p holds most of the states is −6.50 eV, and the next band begins 2.00 eV above that.", "The remaining notes are on the crystal's structure and ground state.", "The crystal lies 31 meV per atom above another structure of this formula, one built by analogy with a form of CsTaI₆, in space group C2/c."]}, "run_times": {"this_property": ["Our DFT code, r²SCAN+rVV10 single point with density of states (8 atoms, 4×4×4 k-mesh, 9×9×9 k-mesh for the density of states): 14 s on 16 vCPUs (Intel Xeon)."]}}